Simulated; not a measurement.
{"formula": "ZnTiO3", "space_group": "R3c", "property": "point defect", "of": {"defect": "Li on Zn's site"}, "method": {"name": "HSE06 supercell at one k-point, with the atoms held where r²SCAN left them after a search in PBEsol, and corrected for its size", "program": "VASP 6.6.1, with our DFT code for the band gap and the permittivities, and pydefect 0.10.1 for the correction", "known_error": "Only two deep acceptors' levels were checked, which were 0.06 and 0.13 eV deeper than measured."}, "notes": ["Charges from +3 to −1 were calculated, in a supercell of 80 atoms whose images lie 10.2 Å apart. There, at one mean-value k-point, away from Γ, VASP relaxed 14 defect structures with PBEsol, and then, with r²SCAN, the best at each charge that the defect held. A relaxation stops, often at its first step in the second functional, once it is predicted to gain under 4 meV more in the first or 8 meV in the second, and that gain is counted. One that runs out of steps may have up to 50 meV left. The size correction (after Kumagai and Oba) uses a static permittivity of 28 to 37 by axis.", "Only the nearest neighbours are listed, so longer bonds may be left out.", "In such a compound of Ti, HSE06's gap may be too wide as well as too narrow, and the levels' depths err with it.", "The remaining notes are on the crystal's structure and ground state.", "A real form can lie above another if it is made at high pressure or temperature. DFT can also misrank two forms, as r²SCAN puts rutile above anatase, and hcp Co above bcc.", "In a wide-gap oxide of Ti, V, Nb, Ta, Mo or W, the gap in r²SCAN is typically 0 to 15% below the measured edge of absorption, by our tests."], "caution": "Some of these results are doubtful; see the notes after them.", "values": {"host_band_gap_eV": 4.57, "stable_charges": null, "transition_levels": [{"charges": "+2/-1", "above_valence_band_eV": null, "below_conduction_band_eV": null}]}, "structure": {"cell": {"a": 5.083, "c": 13.752}, "sites": [["Zn", "6a", 0, 0, 0], ["Ti", "6a", 0, 0, 0.2204], ["O", "18b", 0.0429, 0.3434, 0.2829]], "relaxed_in": "r²SCAN", "starting_structure": "a calculated one from the Materials Project"}, "ground_state": {"method": "r²SCAN", "program": "our DFT code", "energy_above_hull_meV_per_atom": 35, "magnetic_order": "none"}, "notes_on_the_results": {"notes": ["VASP then ran HSE06 on three of the defect's structures and on the perfect cell, with the atoms held. Those are the states that were stable in r²SCAN or might become so, and the hybrid hasn't tested any other charge. The valence-band top is the perfect cell's highest level, moved by r²SCAN's step from its k-point to the true top, and the gap of 4.6 eV is HSE06's by our DFT code.", "The study in r²SCAN has these doubts. The closed shell at a charge of +1 came out unstable beside a stable open one, from whose structure it wasn't started. So a lower form or spin of it may have been missed, and its energy and levels aren't settled. A charge of 0 may be stable too, since there is only a bound on its energy. The hybrid ran only on its structures, so a level beside a charge of +1 isn't settled here either.", "As the Fermi level rises through the gap, the defect's charge seems to go from +2 to −1. (+2/−1) isn't settled: at a charge of 0, the search for a trapped hole found only one that has at most a quarter of its orbital on any one atom, and whose depth this method can't give. Such a carrier can still be a small polaron that one atom shares with its neighbours. By r²SCAN or r²SCAN+rVV10, with the self-interaction taken out, most that we examined had over two thirds of their orbital on seven atoms. Whatever that state's energy, the charges +1 and −1 cross 0.46 eV above the valence-band top and 4.11 eV below the conduction-band bottom, so the acceptor level is at least that deep. The charge of +2 may not be stable at all, since the state at a charge of 0 may lie lower.", "Counting from the valence-band top, the study from r²SCAN's energies, in the same gap, has (+2/−1) unsettled at 0.55 eV. Not all of that study's levels are settled.", "At a charge of −1, it has 6 O at 2.04 to 2.24 Å, where Zn had 6 O at 2.01 to 2.24 Å. At a charge of +2, with one unpaired electron and 82% of the atoms' spin on two O, it has 4 O at 1.84 to 1.99 Å, where Zn had 6 O at 2.01 to 2.24 Å (of which 2 O are now 2.51 to 2.66 Å away), and lies 0.6 Å off the site, and one O atom has moved 1.5 Å off its site.", "At a charge of +2, HSE06 leaves a force of 1.5 eV/Å, net of any in the perfect cell, on an atom, so that state might gain up to some tenths of an eV by relaxing.", "These further numbers aren't settled. By HSE06's own states, at +2, +1 and −1, (+2/−1) lies 0.65 eV above the valence-band top.", "The remaining notes are on the crystal's structure and ground state.", "Another structure of this formula, one from the Materials Project in space group R-3, lies 26 meV per atom below the crystal."]}, "run_times": {"this_property": ["Our DFT code, r²SCAN single point (10 atoms, 108 k-points): 6 s on 4 vCPUs (Intel Xeon 6975P-C).", "Our DFT code, HSE06 single point with band energies (10 atoms, 4×4×4 k-mesh, bands at 2 k-points): 19 s on 16 vCPUs (AMD EPYC).", "Our DFT code, r²SCAN single point with band energies (10 atoms, 6×6×6 k-mesh, bands at 4 k-points): 11 s on 4 vCPUs (AMD EPYC).", "Our DFT code, r²SCAN DFPT Γ-point phonons, permittivity and Born charges with their ground state (10 atoms, 108 k-points, further k-points of its own for the field's response): 24 s on 4 vCPUs (AMD EPYC 9R45).", "pydefect, finite-size charge corrections, 25 runs: 2 to 5 s each on 4 vCPUs, summing to 60 s.", "Its runs, timed or not, include those on the perfect crystal, and the semilocal search for the defect's structures."]}}